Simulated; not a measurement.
{"material": "amorphous In₀.₆Hf₀.₄O₁.₇ on GaN", "family": "amorphous insulators on GaN and silicon carbide", "design": {"channel": "GaN", "host": "In", "guest": "Hf", "share": 0.4, "nitrogen": 0}, "what": "one cell of amorphous In₀.₆Hf₀.₄O₁.₇", "formula": "Hf16In24O68", "method": "Quenched from the melt with the learned potential PET-MAD, which also gave the vibrations, and relaxed with its cell in r²SCAN (our DFT code). The gap with vibrations is from one snapshot, so its difference from the gap at rest is noisy. A gap is at Γ. It passes over one filled level for every 20 anions, and up to as many empty ones that are spread over fewer than ten atoms. The optical permittivity is from r²SCAN in VASP.", "check_against_measurements": {"summary": "Barriers for holes were compared with 18 photoemission values from three groups, mostly of simple oxides on GaN. A change of insulator within one group's values was 0.63 eV off, against 1.03 eV for predicting no change, but among the metal oxides alone it was hardly better than predicting no change. Barriers for electrons failed the same check (1.6 eV off, no better than no change), and oxynitrides, the interface's own dipole and the other properties are unchecked.", "properties": {"barrier for holes": {"bar": "missed, with an error in a change of 0.63 eV, where 0.5 was allowed and predicting no change gives 1.03", "least_change_taken_as_resolved": "0.65 eV"}}, "failed": {"barrier for electrons": "an error in a change of 1.63 eV, against a bar of 0.50 and 1.60 for predicting no change"}}, "known_limit": "Against 12 measured cases on GaN and SiC, ten of this method's conduction edges were within about 0.8 eV, as often high as low. MgO's was about 3 eV too low, and that of an oxide of Al and Ti 1.5 eV too high. So a change in the barrier for electrons between insulators was no better than predicting none.", "caveats": ["By our own rule, a cell is partly crystallised if its cations' strongest Bragg peak is over half a perfect crystal's. Glassy ones have 0.15 to 0.4 of it, and some lie between.", "The hybrid's gaps of these glasses can miss those of real films by about 2 eV either way. Silica's is 9.9 eV against a measured 8.9 (Afanas'ev and Stesmans, 2000), and MgO's barriers on GaN are 2.3 eV for holes and 0.1 for electrons, against a measured 1.2 and 2.8 (Supardan and colleagues, 2019)."], "quench_ps": 14.1, "partly_crystallised": false, "density_g_cm3": 7.615, "optical_permittivity_zz": 4.1, "gap_ev": {"r2scan": 2.515, "hse06": 3.529, "dielectric_dependent_pbe0": 4.208, "dielectric_dependent_pbe0_with_vibrations": 3.975}, "cations": {"Hf": {"anions_around": 6.5, "median_bond_angstrom": 2.105}, "In": {"anions_around": 5.25, "median_bond_angstrom": 2.151}}, "largest_force_left_ev_angstrom": 0.047, "structure_from_learned_potential": {"lattice_angstrom": [[11.349, 0.0, 0.0], [0.0, 11.349, 0.0], [0.0, 0.0, 11.349]], "sites_fractional": [["O", 0.8189, 0.2106, 0.035], ["Hf", 0.1621, 0.2875, 0.4563], ["O", 0.4219, 0.8365, 0.1074], ["O", 0.406, 0.4486, 0.81], ["In", 0.1505, 0.5335, 0.0157], ["Hf", 0.8782, 0.6187, 0.9815], ["O", 0.8273, 0.4525, 0.0484], ["O", 0.256, 0.6836, 0.1152], ["Hf", 0.8968, 0.1534, 0.6627], ["O", 0.5786, 0.6949, 0.172], ["O", 0.1326, 0.0155, 0.4365], ["In", 0.7128, 0.43, 0.7073], ["In", 0.3844, 0.0671, 0.9523], ["O", 0.8844, 0.9962, 0.2576], ["O", 0.8234, 0.2278, 0.3324], ["O", 0.3492, 0.9669, 0.5952], ["In", 0.2807, 0.7898, 0.5318], ["In", 0.9436, 0.3254, 0.9608], ["O", 0.061, 0.2589, 0.3105], ["O", 0.7406, 0.2518, 0.6181], ["O", 0.5985, 0.1623, 0.1563], ["O", 0.1878, 0.4382, 0.739], ["O", 0.0868, 0.7364, 0.4341], ["O", 0.6148, 0.79, 0.6102], ["O", 0.2098, 0.6639, 0.8759], ["Hf", 0.3081, 0.5904, 0.7536], ["In", 0.0037, 0.7772, 0.5964], ["O", 0.9683, 0.5929, 0.5816], ["O", 0.8204, 0.6686, 0.1539], ["O", 0.1525, 0.0904, 0.182], ["O", 0.2726, 0.1969, 0.5657], ["O", 0.2781, 0.1344, 0.8088], ["O", 0.0406, 0.1815, 0.5478], ["In", 0.9174, 0.3753, 0.2386], ["In", 0.6807, 0.5353, 0.1431], ["In", 0.8008, 0.9369, 0.9116], ["O", 0.9952, 0.5331, 0.3311], ["O", 0.6857, 0.6472, 0.9523], ["O", 0.6136, 0.5839, 0.7006], ["O", 0.0941, 0.2184, 0.9812], ["In", 0.4522, 0.1058, 0.5215], ["O", 0.2047, 0.6301, 0.6094], ["Hf", 0.6557, 0.2509, 0.0061], ["In", 0.1128, 0.0664, 0.8895], ["O", 0.3784, 0.0815, 0.3471], ["O", 0.8707, 0.7634, 0.8752], ["O", 0.7101, 0.4725, 0.522], ["O", 0.4347, 0.894, 0.8909], ["In", 0.088, 0.6871, 0.2427], ["Hf", 0.1273, 0.5564, 0.4703], ["O", 0.9379, 0.3094, 0.7583], ["In", 0.7269, 0.7983, 0.238], ["In", 0.844, 0.5677, 0.4277], ["Hf", 0.4535, 0.2073, 0.2543], ["O", 0.7863, 0.0753, 0.7824], ["O", 0.2698, 0.3999, 0.0309], ["In", 0.5908, 0.6332, 0.5201], ["In", 0.4301, 0.4822, 0.9956], ["O", 0.647, 0.8472, 0.8357], ["Hf", 0.1849, 0.2607, 0.1355], ["O", 0.8544, 0.0409, 0.5257], ["O", 0.835, 0.8065, 0.6398], ["In", 0.7174, 0.0828, 0.2689], ["In", 0.322, 0.299, 0.7337], ["O", 0.1195, 0.8597, 0.2118], ["O", 0.4606, 0.6132, 0.4003], ["O", 0.589, 0.0214, 0.6296], ["In", 0.7231, 0.9105, 0.5244], ["Hf", 0.6265, 0.1642, 0.7396], ["O", 0.4174, 0.5312, 0.1809], ["O", 0.5792, 0.4011, 0.0615], ["Hf", 0.3736, 0.4665, 0.3397], ["O", 0.5875, 0.1585, 0.3988], ["O", 0.0117, 0.4969, 0.8973], ["O", 0.053, 0.4022, 0.5364], ["In", 0.2423, 0.969, 0.2948], ["Hf", 0.5713, 0.783, 0.9948], ["In", 0.6823, 0.3172, 0.4239], ["Hf", 0.2971, 0.7886, 0.9787], ["Hf", 0.3981, 0.7051, 0.2309], ["Hf", 0.1716, 0.0452, 0.6063], ["O", 0.3921, 0.7271, 0.6718], ["O", 0.6642, 0.9276, 0.3483], ["O", 0.2899, 0.3064, 0.2856], ["O", 0.3359, 0.8201, 0.3585], ["Hf", 0.7347, 0.7082, 0.7584], ["O", 0.6725, 0.3133, 0.8379], ["O", 0.7362, 0.7096, 0.4129], ["In", 0.0146, 0.9784, 0.1328], ["O", 0.2252, 0.9509, 0.9738], ["O", 0.4341, 0.663, 0.9347], ["O", 0.9633, 0.9886, 0.9667], ["O", 0.7569, 0.4528, 0.2947], ["Hf", 0.0106, 0.4648, 0.7152], ["O", 0.1491, 0.8692, 0.6415], ["O", 0.0536, 0.3895, 0.1194], ["O", 0.3603, 0.1805, 0.0972], ["O", 0.8396, 0.5498, 0.7722], ["In", 0.4885, 0.8805, 0.7128], ["O", 0.2675, 0.4308, 0.4821], ["O", 0.6969, 0.8957, 0.0673], ["In", 0.967, 0.1039, 0.3859], ["O", 0.0281, 0.6544, 0.0726], ["O", 0.5567, 0.1303, 0.9051], ["O", 0.233, 0.5897, 0.3221], ["O", 0.4843, 0.2366, 0.6593], ["O", 0.0377, 0.0573, 0.7277], ["O", 0.5128, 0.3576, 0.34]]}, "structure_after_r2scan": {"lattice_angstrom": [[11.395, -0.086, -0.022], [-0.086, 11.47, 0.025], [-0.022, 0.025, 11.178]], "sites_fractional": [["O", 0.8278, 0.2319, 0.0662], ["Hf", 0.1628, 0.2908, 0.4569], ["O", 0.434, 0.8441, 0.1048], ["O", 0.4033, 0.449, 0.8112], ["In", 0.151, 0.5274, 0.0162], ["Hf", 0.8851, 0.62, 0.9735], ["O", 0.8206, 0.4568, 0.0252], ["O", 0.2603, 0.702, 0.1233], ["Hf", 0.8978, 0.1579, 0.6653], ["O", 0.5863, 0.6973, 0.1699], ["O", 0.1334, 0.0127, 0.4409], ["In", 0.7226, 0.4289, 0.7043], ["In", 0.3906, 0.0638, 0.9559], ["O", 0.8771, 0.9938, 0.2611], ["O", 0.8196, 0.2187, 0.3398], ["O", 0.3471, 0.9666, 0.5969], ["In", 0.27, 0.8046, 0.5256], ["In", 0.9465, 0.3302, 0.9493], ["O", 0.0602, 0.2528, 0.3077], ["O", 0.7382, 0.2505, 0.6174], ["O", 0.598, 0.1688, 0.1578], ["O", 0.1886, 0.4172, 0.7404], ["O", 0.1083, 0.7386, 0.4555], ["O", 0.6093, 0.7857, 0.6074], ["O", 0.2266, 0.651, 0.8833], ["Hf", 0.2942, 0.5752, 0.7449], ["In", 0.0056, 0.7639, 0.6156], ["O", 0.949, 0.5897, 0.5626], ["O", 0.8287, 0.6696, 0.1512], ["O", 0.1479, 0.0864, 0.175], ["O", 0.2718, 0.1973, 0.5651], ["O", 0.2814, 0.1265, 0.8104], ["O", 0.0416, 0.1822, 0.547], ["In", 0.9039, 0.3431, 0.2206], ["In", 0.6866, 0.5408, 0.1341], ["In", 0.8064, 0.933, 0.9051], ["O", 0.0047, 0.5453, 0.3262], ["O", 0.6926, 0.6522, 0.948], ["O", 0.6183, 0.5785, 0.6974], ["O", 0.0923, 0.2212, 0.9778], ["In", 0.4494, 0.1062, 0.5235], ["O", 0.1421, 0.6097, 0.6517], ["Hf", 0.6629, 0.2629, 0.0119], ["In", 0.1195, 0.0649, 0.8984], ["O", 0.3737, 0.0858, 0.3466], ["O", 0.8791, 0.7647, 0.867], ["O", 0.7102, 0.469, 0.5149], ["O", 0.4383, 0.894, 0.8835], ["In", 0.0966, 0.6869, 0.2357], ["Hf", 0.1227, 0.5594, 0.4672], ["O", 0.933, 0.3172, 0.7528], ["In", 0.7359, 0.8, 0.2377], ["In", 0.8427, 0.5618, 0.4076], ["Hf", 0.4509, 0.2114, 0.2548], ["O", 0.7874, 0.0793, 0.7871], ["O", 0.2701, 0.3991, 0.0384], ["In", 0.597, 0.6283, 0.5147], ["In", 0.429, 0.4871, 0.9966], ["O", 0.6506, 0.8474, 0.8317], ["Hf", 0.1802, 0.2596, 0.1371], ["O", 0.8533, 0.0422, 0.5314], ["O", 0.8336, 0.8041, 0.6361], ["In", 0.7104, 0.0784, 0.2709], ["In", 0.3233, 0.2924, 0.7386], ["O", 0.1, 0.8612, 0.2344], ["O", 0.4614, 0.6169, 0.3983], ["O", 0.5869, 0.0196, 0.6324], ["In", 0.7215, 0.9129, 0.5301], ["Hf", 0.6264, 0.1624, 0.7426], ["O", 0.4144, 0.5388, 0.1803], ["O", 0.5772, 0.4033, 0.0632], ["Hf", 0.3725, 0.4708, 0.3403], ["O", 0.5819, 0.1585, 0.398], ["O", 0.0175, 0.5005, 0.8902], ["O", 0.0504, 0.4032, 0.5316], ["In", 0.2393, 0.9717, 0.2909], ["Hf", 0.5777, 0.787, 0.9939], ["In", 0.68, 0.3136, 0.4244], ["Hf", 0.3061, 0.7877, 0.9758], ["Hf", 0.4075, 0.7127, 0.2327], ["Hf", 0.1688, 0.0469, 0.6134], ["O", 0.3695, 0.7138, 0.6548], ["O", 0.662, 0.923, 0.3515], ["O", 0.286, 0.31, 0.2906], ["O", 0.3388, 0.829, 0.3527], ["Hf", 0.7327, 0.7062, 0.7565], ["O", 0.6818, 0.3118, 0.8392], ["O", 0.7351, 0.7017, 0.4032], ["In", 0.0062, 0.9722, 0.1366], ["O", 0.2316, 0.9462, 0.9781], ["O", 0.4468, 0.6676, 0.9446], ["O", 0.9649, 0.9897, 0.9667], ["O", 0.7616, 0.4419, 0.281], ["Hf", 0.0138, 0.4754, 0.7045], ["O", 0.1446, 0.8741, 0.6553], ["O", 0.0488, 0.3877, 0.1176], ["O", 0.356, 0.1808, 0.0985], ["O", 0.8446, 0.5554, 0.7697], ["In", 0.4819, 0.8718, 0.7041], ["O", 0.2659, 0.4407, 0.4896], ["O", 0.7075, 0.8988, 0.0686], ["In", 0.967, 0.098, 0.3891], ["O", 0.0368, 0.6559, 0.0633], ["O", 0.56, 0.1379, 0.9128], ["O", 0.2353, 0.5926, 0.3238], ["O", 0.4844, 0.2338, 0.6635], ["O", 0.0376, 0.0682, 0.7351], ["O", 0.5095, 0.3607, 0.3426]]}, "run_times": ["r²SCAN and HSE06 on the channel's crystal in our DFT code (4 atoms): 11 s on 16 vCPUs (Intel Xeon).", "melt, quench and vibrations of the glass with PET-MAD, 6 runs (108 atoms): 2,536 to 2,999 s each on 4 vCPUs (AMD EPYC).", "r²SCAN relaxation of the glass in our DFT code, 6 runs (108 atoms): 179 to 828 s each on 16 vCPUs (AMD EPYC, Intel Xeon).", "levels of the glass in our DFT code, once with HSE06 and twice with dielectric-dependent PBE0, 6 runs (108 atoms): 444 to 986 s each on 16 vCPUs (AMD EPYC, Intel Xeon).", "melt and quench of the insulator on the channel with PET-MAD, 10 runs (293 atoms): 1,024 to 2,036 s each on 16 vCPUs (AMD EPYC, Intel Xeon).", "r²SCAN relaxation of the stack in our DFT code, 10 runs (383 atoms): 410 to 1,141 s each on 16 vCPUs (AMD EPYC, Intel Xeon)."]}